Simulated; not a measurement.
{"formula": "Tl2CeSb2Se6", "space_group": "C2/m", "property": "electric field gradients and quadrupole couplings", "method": {"name": "r²SCAN+rVV10", "program": "dft", "known_error": "In our tests on 74 crystals, 83 quadrupole couplings of various elements lay typically 10% from the measured ones, and within 25% four times in five, though small ones can be far off."}, "notes": ["The gradients are for atoms at rest. Vzz is the tensor's principal value of largest size. A coupling is the size of eQVzz/h, for the isotope's tabulated quadrupole moment Q (Stone, IAEA, INDC(NDS)-0833, 2021). A site's number counts its element's sites in the structure's order.", "Spin–orbit coupling is left out, which can move the gradients at and beside Tl, Ce and Sb. In our tests it moved some heavy elements' by next to nothing, and Bi's in Bi₂Se₃ by over half.", "We haven't compared a gradient at Tl with measurement, so the known error doesn't cover it.", "The remaining notes are on the crystal's structure and ground state.", "r²SCAN leaves the 4f electron of trivalent Ce at the Fermi level, which can make an insulator a metal. A partly filled 4f shell has several states in r²SCAN, and a calculation can end in one that is up to 0.1 eV per atom above the lowest.", "Without spin–orbit coupling, a narrow gap in r²SCAN+rVV10 of a compound of Sb, Te, Hg or Tl can be too wide as well as too narrow."], "caution": "The crystal's structure or ground state is in some doubt; see the notes after the results.", "structure": {"cell": {"a": 7.158, "b": 12.544, "c": 7.917, "beta": 108.1}, "sites": [["Tl", "4g", 0, 0.1662, 0], ["Ce", "2c", 0, 0, 0.5], ["Sb", "4h", 0, 0.3317, 0.5], ["Se", "4i", 0.2626, 0, 0.2901], ["Se", "8j", 0.2366, 0.166, 0.7085]], "relaxed_in": "r²SCAN+rVV10", "starting_structure": "a calculated one from the Alexandria database"}, "values": {"sites": {"Tl": {"Vzz_1e21_V_per_m2": -6.85, "asymmetry": 0.2}, "Ce": {"Vzz_1e21_V_per_m2": null}, "Sb": {"Vzz_1e21_V_per_m2": -2.52, "asymmetry": 0.04, "Vzz_axis": "at 54° to its shortest bond (to Se)", "isotope": "121Sb", "quadrupole_coupling_size_MHz": 33.1, "highest_NQR_line_MHz": 9.92}, "Se1": {"Vzz_1e21_V_per_m2": -18.1, "asymmetry": 0.07}, "Se2": {"Vzz_1e21_V_per_m2": -15.1, "asymmetry": 0.2}}}, "ground_state": {"method": "r²SCAN+rVV10", "program": "dft", "energy_above_hull_meV_per_atom": 49, "magnetic_order": "none"}, "notes_on_the_results": {"notes": ["In 10²¹ V/m², Vzz comes out as +6.25 (asymmetry 0.10) at Ce. That isn't given as a value, since the f shell may be partly filled, and this calculation can't be relied on for which of its orbitals are filled.", "By Löwdin's projections, Sb's p orbital along the axis of Vzz holds 0.80 electrons, and the two across it 0.79 each on average. These counts move charge from anions to cations, so they compare only between sites with like neighbours, and to about 0.03 electron. In our tests an imbalance of under 0.2 electron followed the gradient poorly.", "The remaining notes are on the crystal's structure and ground state.", "Its Ce comes out tetravalent, with no moment, which is doubtful in a compound without N, O, F or Cl: in our tests Ce was trivalent in all 30 such compounds that had a gap and a measured structure, though most of their formulas ask for that. So the real crystal, if it exists, may have moments on Ce, and then a narrower gap or none, whatever the method's usual error."]}, "run_times": {"this_property": ["r²SCAN+rVV10 single point with electric field gradients (11 atoms, 108 k-points): 32 s on 16 vCPUs (Intel Xeon).", "r²SCAN+rVV10 single point (11 atoms, 108 k-points): 33 s on 16 vCPUs (Intel Xeon).", "Together these used 17 vCPU-minutes."]}}